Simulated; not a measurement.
{"formula": "FeNi7Rh2", "space_group": "P-1", "property": "magnetocrystalline anisotropy and orbital moments", "method": {"name": "r²SCAN with spin–orbit coupling, in the projected form, by second variation, summed by tetrahedra", "program": "dft", "known_error": "On 20 ferromagnetic metals in our tests, given their measured structures and orders, it had the measured easy direction for 16 and the anisotropy constant within a factor of two for 10, but another order can reverse its sign. r²SCAN has no unique form for spins that can tilt. On 60 random magnets with small cells, in the DFT code but with smearing, older PAW data and coarser k-meshes, the spin–orbit part in its multicollinear form, which we trust less, differed from the projected form's by a median of 21%, and had the other sign for 6. In the projected form, second variation came within 10% of self-consistent runs for 56 of the 58 of those that had both."}, "notes": ["The anisotropy field is 2K/M, the magnetic hardness is √(K/μ₀M²), and the bound on the energy product is for a coercivity as large as that field.", "The anisotropy is for 0 K, and includes the dipolar energy. We haven't tested the orbital moments against measurements.", "An element's sites are numbered as they come in the structure.", "The remaining notes are on the crystal's structure and ground state.", "r²SCAN puts the magnetic metals Cr, Fe and Co too low in energy beside many of their compounds, so one that has been made can seem unstable, most of all where that element is among its competing phases.", "r²SCAN can give a metal moments that are too large, or that the real one lacks, and can choose the wrong order."], "caution": "The crystal's structure or ground state is in some doubt; see the notes after the results.", "structure": {"cell": {"a": 4.38, "b": 4.382, "c": 6.687, "alpha": 102.56, "beta": 108.71, "gamma": 99.9}, "sites": [["Fe", "1a", 0, 0, 0], ["Ni", "1g", 0, 0.5, 0.5], ["Ni", "2i", 0.1982, 0.5958, 0.1979], ["Ni", "2i", 0.3966, 0.6971, 0.8973], ["Ni", "2i", 0.4064, 0.2095, 0.3995], ["Rh", "2i", 0.2064, 0.1028, 0.7044]], "relaxed_in": "r²SCAN", "starting_structure": "a calculated one from the Alexandria database"}, "values": {"anisotropy_constant_MJ_per_m3": 0.55, "anisotropy_energy_meV_per_magnetic_atom": 0.049, "easy_axis": "[−0.05 1 0.13]", "hard_axis": "[0.52 0.15 1]", "direction_is_clear_of_the_k_point_error": true, "anisotropy_field_T": 1.4, "magnetic_hardness_parameter": 0.82, "bound_on_the_energy_product_kJ_per_m3": 203, "spin_magnetisation_T": 1.01, "orbital_moments_μB": {"spins along [−0.05 1 0.13]": {"Fe": 0.058, "Ni1": 0.059, "Ni2": 0.055, "Ni3": 0.049, "Ni4": 0.056, "Rh": 0.043}, "spins along [1 0.30 0.04]": {"Fe": 0.057, "Ni1": 0.05, "Ni2": 0.056, "Ni3": 0.047, "Ni4": 0.059, "Rh": 0.048}}}, "ground_state": {"method": "r²SCAN", "program": "dft", "energy_above_hull_meV_per_atom": 16, "magnetic_order": "ferromagnetic"}, "notes_on_the_results": {"notes": ["Spin–orbit coupling is added to the collinear state by second variation. In r²SCAN the spin moments within atomic spheres are Fe 3.20, Ni1 0.80, Ni2 0.85, Ni3 0.83, Ni4 0.88, Rh 0.74 μB. The magnetic atoms are taken to be those of Fe, Ni1, Ni2, Ni3 and Ni4.", "The easiest direction is [−0.05 1 0.13]. Spins along [1 0.30 0.04] cost 0.049 meV per magnetic atom more, and along [0.52 0.15 1], the hardest, 0.108. The barrier between the first two is K = 0.55 MJ/m³, to within about 0.04 from the k-points and how they are summed.", "In meV per magnetic atom, the energy along [1 0.30 0.04] less that along [−0.05 1 0.13] is made of +0.044 from spin–orbit coupling in second variation with smearing, +0.005 from removing the smearing and +0.000 from the dipolar fields between the atoms (without a sample's shape). Half the change in each element's spin–orbit energy is Fe +0.003, Ni +0.005, Rh +0.034. That splits what two elements cause together equally between them, and would add up to the first part if second order were exact.", "Orbital moments are means over a site's atoms, projected on orthogonalised (Löwdin) atomic orbitals, in second variation, and positive where parallel to the atom's spin.", "The dipolar part is summed over the spin density of the run without spin–orbit coupling. It leaves out each atom's field on itself, taking an atom to be all the points that lie nearest to it.", "In its projected form, r²SCAN sees the spin density only along the direction that is being tested, so a tilt of the spins away from that direction has no exchange field.", "The finest k-mesh has 3,456 points. The directions' energies are summed on it by tetrahedra, which have no smearing but converge more slowly with the k-mesh. The density, the spin and orbital moments and the elements' shares have a Gaussian smearing of 0.1 eV. The PAW data and the cutoff, of 561 eV, are the defaults of the DFT code.", "The remaining notes are on the crystal's structure and ground state.", "The ground state leaves out spin–orbit coupling, which is strong on Rh, and can change or remove the moments, and with them the order and any gap."]}, "run_times": {"this_property": ["r²SCAN single point (10 atoms, 432 k-points, spin-polarised): 44 s on 16 vCPUs (Intel Xeon).", "NumPy and SciPy, dipolar sum over the spin density: 3 s on 16 vCPUs (Intel Xeon).", "r²SCAN single point with force-theorem magnetic anisotropy, continued from the converged state (10 atoms, 432 k-points, 3,456-point k-mesh for the non-self-consistent bands, spin-polarised): 10 min on 16 vCPUs (Intel Xeon).", "Together these used 3.0 vCPU-hours."]}}